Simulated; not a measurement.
{"material": "LaZn₅ on 3C-SiC(001)", "family": "contacts to silicon carbide", "design": {"semiconductor": "3C-SiC", "face": "(001)", "contact": "LaZn5"}, "name": "LaZn₅ on 3C-SiC(001)", "semiconductor": "3C-SiC", "semiconductor_face": "(001)", "contact": "LaZn5", "contact_structure": "relaxed from COD 2233312", "contact_space_group": "P6/mmm", "spin": "none, so any magnetic order is left out", "terminating_element": null, "segregated_element": null, "method": "Periodic cells of alternating semiconductor and contact, each with two interfaces and its own orientation of the contact, which takes the strain. The learned potential PET-MAD chose each cell's endings and arrangement. Our DFT code then relaxed all but the semiconductor's middle in r²SCAN (PAW, 480 eV). A barrier joins r²SCAN's Fermi level to the bulk's HSE06 band edges through the electrostatic potential in that middle, with spin–orbit coupling in the valence edge. It and the interface energy are means of the cell's two interfaces. The interface energy is against the bulk semiconductor and the strained contact, whose strain energy is the learned potential's, at the chemical potentials given, which are in the middle of any range that is left free, and against the pure element for any added atoms. That with no reservoir has each cell at the potentials that favour it least, of those that the two crystals allow. A relaxation has settled once its forces are under 0.12 eV/Å and the next step promises under 0.03 eV, or once they are under 0.35 eV/Å and two steps have gained under 0.03 eV.", "check_against_measurements": {"summary": "This method failed its comparison with measurements on such contacts. Against 8 published barriers of cleanly laid or reacted contacts on bare 6H-SiC, it was 0.39 eV off (root mean square), and 0.18 eV too high on average. Seven more, on oxygen-covered 3C-SiC, were 0.71 eV too low. Over all 15, the difference between two contacts was 0.51 eV off, which is worse than the 0.41 eV of predicting none, and had the right sign in only 12 of 23 pairs that differ by 0.2 eV or more. Most compounds, and interface energies, are unchecked. The calculated gaps are 0.11 to 0.14 eV under the measured ones in Hara's thesis (Kyoto University). So these values are this method's, and aren't known to be a real contact's.", "properties": {}}, "notes": ["every interface is clean and at 0 K; the search lets the outer 3 to 4 Å of each crystal mix, which for a reactive metal can take up most or all of the contact, as that may be only 11 Å thick", "the search is short and can miss the lowest arrangement, and the barriers have no image lowering or band bending", "the k-mesh is shifted to leave out the zone's centre, so states at a band's very edge aren't sampled; a negative barrier means that the Fermi level lies in the band, and its size is rough", "VASP supplied the band edges' small steps from the k-mesh to the true extrema, and the spin–orbit shift"], "electron_barrier_eV": 0.61, "hole_barrier_eV": 1.61, "hse06_band_gap_eV": 2.22, "interface_energy_J_per_m2": 1.8, "interface_energy_with_no_reservoir_J_per_m2": 2.21, "values_are": "means over the cells", "cells_without_a_result": 0, "barrier_standard_error_eV": 0.19, "barrier_standard_error_is": "from the 0.27 eV by which such a contact's cells usually scatter", "chemical_potentials_against_the_elements_eV": {"Si": -0.36, "C": -0.36, "La": -1.05, "Zn": -0.21}, "cells": [{"contact_face": "(10-10)", "contact_strains_percent": [1.7, -4.6], "area_angstrom2": 66.3, "formula": "C70La12Si75Zn48", "electron_barrier_eV": 0.76, "hole_barrier_eV": 1.46, "interface_energy_J_per_m2": 1.77, "rough_electron_barriers_at_the_semiconductors_upper_and_lower_faces_from_the_field_in_its_middle_eV": [0.7, 0.81], "k_mesh": [4, 4, 1], "largest_force_eV_per_angstrom": 0.177, "relaxation_settled": true, "thickest_mixed_layer_angstrom": 0.0, "contact_atoms": 60, "contact_atoms_over_3.6_angstrom_from_the_semiconductors": 48, "structure_from_the_learned_potential": {"lattice_angstrom": [[3.079, 6.157, 0.0], [-9.236, 3.079, 0.0], [-3.573, 2.576, 40.085]], "species": ["Zn", "Zn", "Zn", "Zn", "Zn", "Zn", "Zn", "Zn", "Zn", "Zn", "Zn", "Zn", "La", "La", "Zn", "Zn", "Zn", "La", "Si", "Si", "Si", "Si", "Si", "Si", "C", "C", "C", "C", "C", "C", "C", "Si", "Si", "Si", "Si", "Si", "Si", "Si", "C", "C", "C", "C", "C", "C", "C", "Si", "Si", "Si", "Si", "Si", "Si", "Si", "C", "C", "C", "C", "C", "C", "C", "Si", "Si", "Si", "Si", "Si", "Si", "Si", "C", "C", "C", "C", "C", "C", "C", "Si", "Si", "Si", "Si", "Si", "Si", "Si", "C", "C", "C", "C", "C", "C", "C", "Si", "Si", "Si", "Si", "Si", "Si", "Si", "C", "C", "C", "C", "C", "C", "C", "Si", "Si", "Si", "Si", "Si", "Si", "Si", "C", "C", "C", "C", "C", "C", "C", "Si", "Si", "Si", "Si", "Si", "Si", "Si", "C", "C", "C", "C", "C", "C", "C", "Si", "Si", "Si", "Si", "Si", "Si", "Si", "C", "C", "C", "C", "C", "C", "C", "Si", "Si", "Si", "Si", "Si", "Si", "Si", "C", "C", "C", "C", "C", "C", "C", "Si", "Si", "Si", "Si", "Si", "Si", "La", "Zn", "Zn", "Zn", "La", "La", "Zn", "Zn", "Zn", "Zn", "Zn", "Zn", "Zn", "Zn", "Zn", "Zn", "Zn", "Zn", "La", "La", "La", "Zn", "Zn", "Zn", "Zn", "Zn", "Zn", "Zn", "Zn", "Zn", "Zn", "Zn", "Zn", "Zn", "Zn", "Zn", "La", "La", "La", "Zn", "Zn", "Zn"], "cartesian_positions_angstrom": [[-6.663, 5.62, -15.582], [-2.603, 6.664, -15.574], [-1.55, 1.528, -15.219], [-4.914, 7.471, -14.844], [-4.352, 4.814, -14.835], [-3.925, 2.241, -14.786], [0.311, 3.378, -14.751], [-0.342, 5.834, -14.746], [-8.414, 3.895, -14.768], [-6.166, 3.055, -14.013], [2.02, 5.49, -13.905], [-2.048, 3.728, -13.908], [-6.545, 5.919, -12.491], [-2.732, 6.357, -12.461], [-0.006, 4.612, -12.426], [-8.14, 2.779, -12.39], [-4.19, 3.325, -12.384], [-1.52, 1.552, -11.374], [-4.901, 4.588, -10.308], [-4.346, 7.736, -10.301], [-4.819, 1.695, -10.271], [-7.494, 4.474, -10.262], [1.228, 4.623, -10.256], [-1.228, 4.62, -10.254], [1.549, 6.154, -9.303], [-1.551, 6.215, -9.304], [-1.549, 3.09, -9.299], [-7.688, 6.11, -9.296], [-4.617, 6.161, -9.282], [-4.647, 3.139, -9.151], [-7.671, 3.028, -9.147], [0.038, 6.188, -8.218], [-0.039, 3.057, -8.212], [-3.038, 3.093, -8.197], [3.035, 6.151, -8.195], [-3.073, 6.146, -8.173], [-6.161, 6.178, -8.17], [-6.157, 3.084, -8.057], [-0.002, 4.624, -7.115], [-3.071, 1.552, -7.1], [-0.01, 1.534, -7.098], [-3.071, 4.622, -7.083], [-6.165, 7.701, -7.08], [-3.076, 7.672, -7.053], [-6.161, 4.651, -7.051], [-1.529, 4.62, -6.0], [1.527, 4.62, -6.001], [-1.54, 1.542, -5.995], [-1.523, 7.689, -5.988], [-7.714, 4.629, -5.986], [-4.627, 7.692, -5.982], [-4.608, 4.628, -5.982], [-1.539, 3.081, -4.903], [-1.532, 6.155, -4.898], [-7.704, 6.164, -4.898], [1.538, 6.159, -4.903], [-4.616, 3.079, -4.903], [-4.618, 6.159, -4.89], [-7.699, 3.082, -4.902], [0.0, 0.0, -3.81], [0.0, 3.079, -3.81], [-6.157, 3.079, -3.81], [-6.157, 6.157, -3.81], [0.0, 6.157, -3.81], [-3.079, 3.079, -3.81], [-3.079, 6.157, -3.81], [0.0, 1.539, -2.721], [0.0, 4.618, -2.721], [-6.157, 4.618, -2.721], [-6.157, 7.696, -2.721], [-3.079, 1.539, -2.721], [-3.079, 4.618, -2.721], [-3.079, 7.696, -2.721], [-4.618, 7.696, -1.633], [-7.696, 4.618, -1.633], [-4.618, 1.539, -1.633], [-4.618, 4.618, -1.633], [1.539, 4.618, -1.633], [-1.539, 1.539, -1.633], [-1.539, 4.618, -1.633], [-7.696, 3.079, -0.544], [-7.696, 6.157, -0.544], [-4.618, 3.079, -0.544], [-4.618, 6.157, -0.544], [1.539, 6.157, -0.544], [-1.539, 3.079, -0.544], [-1.539, 6.157, -0.544], [-3.079, 6.157, 0.544], [-6.157, 3.079, 0.544], [0.0, 6.157, 0.544], [-3.079, 3.079, 0.544], [-6.157, 6.157, 0.544], [0.0, 0.0, 0.544], [0.0, 3.079, 0.544], [-3.079, 7.696, 1.633], [-6.157, 4.618, 1.633], [-3.079, 1.539, 1.633], [-3.079, 4.618, 1.633], [-6.157, 7.696, 1.633], [0.0, 1.539, 1.633], [0.0, 4.618, 1.633], [-1.539, 4.618, 2.721], [-4.618, 1.539, 2.721], [1.539, 4.618, 2.721], [-1.539, 1.539, 2.721], [-4.618, 4.618, 2.721], [-4.618, 7.696, 2.721], [-7.696, 4.618, 2.721], [-1.539, 6.157, 3.81], [-4.618, 3.079, 3.81], [1.539, 6.157, 3.81], [-1.539, 3.079, 3.81], [-4.618, 6.157, 3.81], [-7.696, 3.079, 3.81], [1.539, 3.079, 3.81], [0.001, 3.075, 4.902], [0.002, 6.154, 4.898], [-6.158, 6.157, 4.902], [0.0, -0.002, 4.9], [-3.077, 3.076, 4.899], [-3.08, 6.156, 4.899], [-6.158, 3.079, 4.898], [-3.082, 7.697, 5.986], [-3.076, 1.535, 5.986], [-3.077, 4.616, 5.987], [0.005, 4.615, 5.989], [-6.162, 4.617, 5.99], [-0.001, 1.534, 5.994], [-6.156, 7.698, 5.994], [-1.539, 7.693, 7.068], [-4.619, 4.616, 7.075], [-1.535, 4.613, 7.076], [-7.698, 4.609, 7.087], [-4.616, 7.703, 7.087], [-1.541, 1.524, 7.086], [1.541, 4.62, 7.088], [-4.634, 3.074, 8.153], [-1.523, 6.154, 8.153], [-4.608, 6.157, 8.162], [-1.55, 3.069, 8.161], [-7.696, 6.153, 8.177], [1.54, 6.145, 8.199], [-7.695, 3.083, 8.198], [-3.112, 3.038, 9.24], [-3.043, 6.187, 9.24], [-0.014, 3.066, 9.242], [-6.143, 6.157, 9.242], [-6.134, 3.05, 9.29], [-0.022, 6.174, 9.29], [-6.156, 9.23, 9.293], [-3.076, 4.612, 10.271], [-3.051, 7.685, 10.322], [-3.106, 1.539, 10.322], [-6.119, 4.622, 10.365], [-0.038, 4.602, 10.365], [-6.174, 7.685, 10.389], [0.017, 1.539, 10.39], [-4.539, 7.546, 11.341], [-1.618, 1.673, 11.345], [-1.618, 4.302, 11.394], [-4.537, 4.918, 11.394], [1.493, 4.42, 11.439], [-7.648, 4.802, 11.441], [-1.539, 7.686, 12.409], [1.309, 6.02, 13.327], [-7.463, 3.203, 13.332], [-3.086, 4.601, 13.556], [-5.828, 6.421, 13.662], [-0.32, 2.798, 13.665], [-0.998, 5.502, 14.955], [-5.16, 3.712, 14.952], [-6.157, 9.225, 15.146], [-2.241, 0.835, 15.806], [-3.914, 8.392, 15.824], [-3.388, 5.842, 15.863], [-2.763, 3.383, 15.866], [-7.396, 4.808, 15.994], [1.237, 4.417, 15.997], [-1.536, 7.689, 16.268], [-5.666, 6.684, 16.714], [-0.487, 2.542, 16.723], [-9.228, 3.069, 18.31], [-5.124, 4.044, 18.167], [-1.027, 5.19, 18.18], [-3.544, 7.182, 18.211], [-2.621, 2.034, 18.199], [-7.688, 6.153, 18.287], [-5.629, 6.618, 19.845], [-4.613, 1.54, 19.88], [-0.526, 2.602, 19.792], [-6.927, 2.293, 20.599], [-2.818, 3.342, 20.58], [1.286, 4.358, 20.598], [-7.452, 4.855, 20.608], [-3.33, 5.894, 20.593], [0.786, 6.933, 20.581], [-9.22, 3.037, 21.401], [-5.128, 4.095, 21.303], [-1.029, 5.168, 21.34], [-0.513, 2.567, 22.885], [-5.635, 6.613, 22.993], [-4.609, 1.588, 23.005], [-7.132, 3.588, 22.977], [-3.117, 4.611, 22.97], [1.021, 5.634, 22.928]]}, "structure_relaxed_in_r2scan": {"lattice_angstrom": [[3.079, 6.157, 0.0], [-9.236, 3.079, 0.0], [-3.59, 2.518, 40.246]], "species": ["Zn", "Zn", "Zn", "Zn", "Zn", "Zn", "Zn", "Zn", "Zn", "Zn", "Zn", "Zn", "La", "La", "Zn", "Zn", "Zn", "La", "Si", "Si", "Si", "Si", "Si", "Si", "C", "C", "C", "C", "C", "C", "C", "Si", "Si", "Si", "Si", "Si", "Si", "Si", "C", "C", "C", "C", "C", "C", "C", "Si", "Si", "Si", "Si", "Si", "Si", "Si", "C", "C", "C", "C", "C", "C", "C", "Si", "Si", "Si", "Si", "Si", "Si", "Si", "C", "C", "C", "C", "C", "C", "C", "Si", "Si", "Si", "Si", "Si", "Si", "Si", "C", "C", "C", "C", "C", "C", "C", "Si", "Si", "Si", "Si", "Si", "Si", "Si", "C", "C", "C", "C", "C", "C", "C", "Si", "Si", "Si", "Si", "Si", "Si", "Si", "C", "C", "C", "C", "C", "C", "C", "Si", "Si", "Si", "Si", "Si", "Si", "Si", "C", "C", "C", "C", "C", "C", "C", "Si", "Si", "Si", "Si", "Si", "Si", "Si", "C", "C", "C", "C", "C", "C", "C", "Si", "Si", "Si", "Si", "Si", "Si", "Si", "C", "C", "C", "C", "C", "C", "C", "Si", "Si", "Si", "Si", "Si", "Si", "La", "Zn", "Zn", "Zn", "La", "La", "Zn", "Zn", "Zn", "Zn", "Zn", "Zn", "Zn", "Zn", "Zn", "Zn", "Zn", "Zn", "La", "La", "La", "Zn", "Zn", "Zn", "Zn", "Zn", "Zn", "Zn", "Zn", "Zn", "Zn", "Zn", "Zn", "Zn", "Zn", "Zn", "La", "La", "La", "Zn", "Zn", "Zn"], "cartesian_positions_angstrom": [[-6.642, 5.632, -15.602], [-2.58, 6.711, -15.627], [-1.54, 1.554, -15.313], [-4.895, 7.466, -14.917], [-4.333, 4.878, -14.913], [-3.908, 2.296, -14.874], [0.333, 3.394, -14.776], [-0.322, 5.876, -14.757], [-8.402, 3.881, -14.896], [-6.159, 3.096, -14.098], [2.029, 5.541, -13.925], [-2.02, 3.722, -13.924], [-6.51, 5.943, -12.525], [-2.684, 6.423, -12.556], [0.004, 4.623, -12.437], [-8.068, 2.819, -12.431], [-4.257, 3.405, -12.45], [-1.603, 1.526, -11.335], [-4.889, 4.595, -10.306], [-4.34, 7.714, -10.311], [-4.836, 1.659, -10.265], [-7.48, 4.491, -10.277], [1.24, 4.596, -10.265], [-1.242, 4.63, -10.266], [1.545, 6.132, -9.295], [-1.545, 6.212, -9.266], [-1.551, 3.097, -9.297], [-7.693, 6.092, -9.272], [-4.619, 6.155, -9.269], [-4.65, 3.13, -9.171], [-7.662, 3.023, -9.176], [0.042, 6.183, -8.199], [-0.045, 3.045, -8.204], [-3.046, 3.09, -8.198], [3.044, 6.142, -8.204], [-3.074, 6.135, -8.158], [-6.164, 6.175, -8.159], [-6.157, 3.077, -8.066], [-0.002, 4.614, -7.108], [-3.071, 1.551, -7.091], [-0.008, 1.522, -7.094], [-3.076, 4.613, -7.072], [-6.161, 7.699, -7.075], [-3.074, 7.671, -7.05], [-6.163, 4.64, -7.05], [-1.529, 4.615, -5.997], [1.527, 4.616, -5.998], [-1.539, 1.537, -5.995], [-1.524, 7.688, -5.984], [-7.713, 4.624, -5.986], [-4.625, 7.691, -5.979], [-4.612, 4.621, -5.978], [-1.537, 3.077, -4.902], [-1.533, 6.152, -4.898], [-7.704, 6.16, -4.898], [1.537, 6.155, -4.902], [-4.617, 3.076, -4.899], [-4.618, 6.157, -4.891], [-7.698, 3.08, -4.9], [0.0, 0.0, -3.81], [0.0, 3.079, -3.81], [-6.157, 3.079, -3.81], [-6.157, 6.157, -3.81], [0.0, 6.157, -3.81], [-3.079, 3.079, -3.81], [-3.079, 6.157, -3.81], [0.0, 1.539, -2.721], [0.0, 4.618, -2.721], [-6.157, 4.618, -2.721], [-6.157, 7.696, -2.721], [-3.079, 1.539, -2.721], [-3.079, 4.618, -2.721], [-3.079, 7.696, -2.721], [-4.618, 7.696, -1.633], [-7.696, 4.618, -1.633], [-4.618, 1.539, -1.633], [-4.618, 4.618, -1.633], [1.539, 4.618, -1.633], [-1.539, 1.539, -1.633], [-1.539, 4.618, -1.633], [-7.696, 3.079, -0.544], [-7.696, 6.157, -0.544], [-4.618, 3.079, -0.544], [-4.618, 6.157, -0.544], [1.539, 6.157, -0.544], [-1.539, 3.079, -0.544], [-1.539, 6.157, -0.544], [-3.079, 6.157, 0.544], [-6.157, 3.079, 0.544], [0.0, 6.157, 0.544], [-3.079, 3.079, 0.544], [-6.157, 6.157, 0.544], [0.0, 0.0, 0.544], [0.0, 3.079, 0.544], [-3.079, 7.696, 1.633], [-6.157, 4.618, 1.633], [-3.079, 1.539, 1.633], [-3.079, 4.618, 1.633], [-6.157, 7.696, 1.633], [0.0, 1.539, 1.633], [0.0, 4.618, 1.633], [-1.539, 4.618, 2.721], [-4.618, 1.539, 2.721], [1.539, 4.618, 2.721], [-1.539, 1.539, 2.721], [-4.618, 4.618, 2.721], [-4.618, 7.696, 2.721], [-7.696, 4.618, 2.721], [-1.539, 6.157, 3.81], [-4.618, 3.079, 3.81], [1.539, 6.157, 3.81], [-1.539, 3.079, 3.81], [-4.618, 6.157, 3.81], [-7.696, 3.079, 3.81], [1.539, 3.079, 3.81], [0.001, 3.077, 4.9], [0.001, 6.157, 4.896], [-6.158, 6.159, 4.9], [0.0, 0.0, 4.898], [-3.077, 3.079, 4.896], [-3.08, 6.157, 4.897], [-6.158, 3.079, 4.896], [-3.081, 7.698, 5.983], [-3.076, 1.539, 5.983], [-3.078, 4.618, 5.983], [0.006, 4.619, 5.986], [-6.162, 4.618, 5.986], [-0.001, 1.535, 5.991], [-6.156, 7.701, 5.991], [-1.539, 7.698, 7.064], [-4.62, 4.619, 7.068], [-1.537, 4.619, 7.068], [-7.698, 4.61, 7.08], [-4.614, 7.705, 7.08], [-1.543, 1.532, 7.079], [1.541, 4.627, 7.08], [-4.637, 3.079, 8.144], [-1.52, 6.159, 8.143], [-4.605, 6.159, 8.151], [-1.552, 3.078, 8.151], [-7.696, 6.158, 8.163], [1.536, 6.152, 8.19], [-7.693, 3.086, 8.192], [-3.119, 3.046, 9.23], [-3.037, 6.192, 9.23], [-0.016, 3.078, 9.226], [-6.142, 6.16, 9.226], [-6.135, 3.054, 9.29], [-0.021, 6.184, 9.288], [-6.158, 9.237, 9.279], [-3.076, 4.619, 10.264], [-3.06, 7.687, 10.324], [-3.097, 1.551, 10.323], [-6.12, 4.638, 10.36], [-0.035, 4.602, 10.359], [-6.182, 7.687, 10.36], [0.024, 1.552, 10.363], [-4.559, 7.533, 11.334], [-1.602, 1.705, 11.336], [-1.625, 4.306, 11.384], [-4.527, 4.935, 11.384], [1.498, 4.419, 11.428], [-7.654, 4.816, 11.429], [-1.536, 7.692, 12.403], [1.442, 6.064, 13.289], [-7.602, 3.162, 13.288], [-3.091, 4.594, 13.544], [-5.833, 6.385, 13.702], [-0.318, 2.839, 13.701], [-1.012, 5.509, 15.031], [-5.149, 3.712, 15.035], [-6.16, 9.229, 15.194], [-2.244, 0.815, 15.851], [-3.917, 8.398, 15.845], [-3.405, 5.839, 15.876], [-2.752, 3.371, 15.858], [-7.412, 4.828, 16.058], [1.257, 4.388, 16.061], [-1.541, 7.69, 16.369], [-5.667, 6.685, 16.742], [-0.491, 2.532, 16.748], [-9.23, 3.066, 18.374], [-5.134, 4.076, 18.236], [-1.027, 5.146, 18.232], [-3.54, 7.168, 18.249], [-2.627, 2.033, 18.252], [-7.683, 6.156, 18.372], [-5.623, 6.626, 19.952], [-4.614, 1.526, 19.932], [-0.538, 2.585, 19.871], [-6.91, 2.274, 20.698], [-2.837, 3.333, 20.614], [1.287, 4.346, 20.67], [-7.445, 4.834, 20.641], [-3.33, 5.885, 20.667], [0.779, 6.917, 20.671], [-9.205, 3.018, 21.461], [-5.13, 4.08, 21.407], [-1.041, 5.136, 21.388], [-0.52, 2.535, 22.957], [-5.638, 6.626, 23.113], [-4.608, 1.516, 23.108], [-7.128, 3.587, 23.049], [-3.116, 4.598, 23.056], [1.017, 5.608, 22.98]]}}, {"contact_face": "(11-21)", "contact_strains_percent": [3.6, -2.7], "area_angstrom2": 47.4, "formula": "C45La6Si50Zn30", "electron_barrier_eV": 0.46, "hole_barrier_eV": 1.76, "interface_energy_J_per_m2": 1.84, "k_mesh": [4, 4, 1], "largest_force_eV_per_angstrom": 0.091, "relaxation_settled": true, "thickest_mixed_layer_angstrom": 0.0, "contact_atoms": 36, "contact_atoms_over_3.6_angstrom_from_the_semiconductors": 25, "structure_from_the_learned_potential": {"lattice_angstrom": [[3.079, 6.157, 0.0], [-6.157, 3.079, 0.0], [1.401, -2.637, 35.32]], "species": ["Zn", "La", "Zn", "Zn", "Zn", "Zn", "La", "Zn", "Zn", "Zn", "Zn", "Si", "Si", "Si", "Si", "Si", "C", "C", "C", "C", "C", "Si", "Si", "Si", "Si", "Si", "C", "C", "C", "C", "C", "Si", "Si", "Si", "Si", "Si", "C", "C", "C", "C", "C", "Si", "Si", "Si", "Si", "Si", "C", "C", "C", "C", "C", "Si", "Si", "Si", "Si", "Si", "C", "C", "C", "C", "C", "Si", "Si", "Si", "Si", "Si", "C", "C", "C", "C", "C", "Si", "Si", "Si", "Si", "Si", "C", "C", "C", "C", "C", "Si", "Si", "Si", "Si", "Si", "C", "C", "C", "C", "C", "Si", "Si", "Si", "Si", "Si", "C", "C", "C", "C", "C", "Si", "Si", "Si", "Si", "Si", "Zn", "Zn", "Zn", "La", "Zn", "Zn", "Zn", "Zn", "Zn", "Zn", "La", "Zn", "Zn", "Zn", "Zn", "Zn", "La", "Zn", "Zn", "Zn", "Zn", "Zn", "La", "Zn", "Zn"], "cartesian_positions_angstrom": [[-4.215, 4.251, -14.769], [1.954, 6.327, -14.684], [-1.021, 7.832, -14.669], [-0.991, 5.267, -14.664], [0.42, 3.19, -14.515], [-2.051, 3.126, -13.639], [-3.079, 6.192, -12.575], [-4.686, 3.057, -12.579], [0.053, 7.297, -12.243], [0.035, 4.648, -12.244], [-0.028, 1.942, -12.235], [-1.703, 4.61, -10.379], [1.704, 4.632, -10.361], [-1.542, 1.532, -10.348], [-4.468, 4.606, -10.345], [-1.67, 7.725, -10.342], [-1.562, 3.078, -9.277], [-4.612, 6.169, -9.263], [1.556, 6.161, -9.265], [-1.546, 6.154, -9.265], [-4.62, 3.088, -9.241], [-0.003, 3.086, -8.194], [-0.0, 6.155, -8.189], [-3.08, 3.074, -8.159], [0.002, 0.014, -8.155], [-3.078, 6.162, -8.156], [-0.002, 4.619, -7.097], [-0.003, 1.554, -7.087], [0.001, 7.689, -7.087], [-3.078, 7.705, -7.076], [-3.078, 4.617, -7.078], [1.535, 4.62, -5.992], [-1.54, 1.541, -5.99], [-1.537, 4.619, -5.99], [-4.619, 4.623, -5.988], [-1.537, 7.696, -5.987], [-4.618, 3.081, -4.903], [1.538, 3.082, -4.902], [1.538, 6.159, -4.903], [-1.539, 3.08, -4.902], [-1.539, 6.157, -4.902], [0.0, 6.157, -3.81], [-3.079, 3.079, -3.81], [-3.079, 6.157, -3.81], [0.0, 0.0, -3.81], [0.0, 3.079, -3.81], [-3.079, 1.539, -2.721], [-3.079, 4.618, -2.721], [-3.079, 7.696, -2.721], [0.0, 1.539, -2.721], [0.0, 4.618, -2.721], [1.539, 4.618, -1.633], [-1.539, 1.539, -1.633], [-1.539, 4.618, -1.633], [-1.539, 7.696, -1.633], [-4.618, 4.618, -1.633], [1.539, 6.157, -0.544], [-1.539, 3.079, -0.544], [-1.539, 6.157, -0.544], [-4.618, 3.079, -0.544], [1.539, 3.079, -0.544], [-3.079, 6.157, 0.544], [0.0, 0.0, 0.544], [0.0, 3.079, 0.544], [0.0, 6.157, 0.544], [-3.079, 3.079, 0.544], [-3.079, 7.696, 1.633], [0.0, 1.539, 1.633], [0.0, 4.618, 1.633], [-3.079, 1.539, 1.633], [-3.079, 4.618, 1.633], [-1.539, 4.618, 2.721], [-1.539, 7.696, 2.721], [-4.618, 4.618, 2.721], [1.539, 4.618, 2.721], [-1.539, 1.539, 2.721], [-1.539, 6.157, 3.81], [-4.618, 3.079, 3.81], [1.539, 3.079, 3.81], [1.539, 6.157, 3.81], [-1.539, 3.079, 3.81], [-0.003, 3.073, 4.897], [0.001, 6.157, 4.9], [-3.078, 3.073, 4.896], [-3.074, 6.159, 4.899], [-0.002, -0.002, 4.903], [-3.08, 4.612, 5.978], [0.005, 4.613, 5.983], [-3.077, 1.539, 5.998], [-0.029, 1.536, 5.999], [-3.055, 7.699, 6.002], [-4.63, 4.618, 7.047], [1.554, 4.616, 7.062], [-1.536, 4.601, 7.065], [-1.511, 7.689, 7.109], [-1.567, 1.547, 7.119], [1.538, 3.074, 8.107], [-4.598, 3.095, 8.16], [-1.506, 6.127, 8.163], [1.529, 6.152, 8.188], [-1.565, 3.086, 8.219], [-3.085, 5.936, 9.16], [-6.129, 3.129, 9.197], [0.036, 3.228, 9.244], [0.005, 5.786, 9.281], [-3.118, 3.425, 9.317], [-3.166, 7.671, 10.926], [0.508, 4.314, 11.538], [-3.904, 5.325, 11.497], [-1.104, 1.365, 11.574], [-1.03, 6.414, 11.542], [-4.099, 2.791, 11.582], [-1.926, 4.368, 12.914], [0.102, 3.208, 13.92], [-4.529, 4.267, 13.77], [0.08, 5.795, 13.869], [-2.954, 7.276, 13.913], [-3.004, 2.211, 13.924], [-0.894, 1.038, 14.978], [-4.907, 3.046, 16.089], [-0.344, 7.132, 16.15], [1.204, 2.506, 16.143], [-1.885, 4.058, 16.216], [1.151, 5.059, 16.13], [-2.875, 7.04, 17.283], [-0.728, 5.958, 18.423], [0.764, 3.873, 18.403], [-3.913, 2.35, 18.391], [-0.767, 0.792, 18.345], [-3.919, 4.877, 18.465], [-1.755, 3.767, 19.477]]}, "structure_relaxed_in_r2scan": {"lattice_angstrom": [[3.079, 6.157, 0.0], [-6.157, 3.079, 0.0], [1.324, -2.555, 35.461]], "species": ["Zn", "La", "Zn", "Zn", "Zn", "Zn", "La", "Zn", "Zn", "Zn", "Zn", "Si", "Si", "Si", "Si", "Si", "C", "C", "C", "C", "C", "Si", "Si", "Si", "Si", "Si", "C", "C", "C", "C", "C", "Si", "Si", "Si", "Si", "Si", "C", "C", "C", "C", "C", "Si", "Si", "Si", "Si", "Si", "C", "C", "C", "C", "C", "Si", "Si", "Si", "Si", "Si", "C", "C", "C", "C", "C", "Si", "Si", "Si", "Si", "Si", "C", "C", "C", "C", "C", "Si", "Si", "Si", "Si", "Si", "C", "C", "C", "C", "C", "Si", "Si", "Si", "Si", "Si", "C", "C", "C", "C", "C", "Si", "Si", "Si", "Si", "Si", "C", "C", "C", "C", "C", "Si", "Si", "Si", "Si", "Si", "Zn", "Zn", "Zn", "La", "Zn", "Zn", "Zn", "Zn", "Zn", "Zn", "La", "Zn", "Zn", "Zn", "Zn", "Zn", "La", "Zn", "Zn", "Zn", "Zn", "Zn", "La", "Zn", "Zn"], "cartesian_positions_angstrom": [[-4.193, 4.225, -14.837], [1.966, 6.306, -14.689], [-0.971, 7.797, -14.709], [-0.99, 5.236, -14.679], [0.414, 3.168, -14.528], [-2.058, 3.1, -13.627], [-3.094, 6.2, -12.604], [-4.632, 3.039, -12.658], [-0.013, 7.256, -12.218], [-0.009, 4.626, -12.235], [0.056, 1.953, -12.209], [-1.759, 4.623, -10.353], [1.752, 4.612, -10.342], [-1.544, 1.514, -10.383], [-4.387, 4.611, -10.316], [-1.748, 7.709, -10.326], [-1.562, 3.063, -9.29], [-4.604, 6.156, -9.236], [1.562, 6.153, -9.266], [-1.549, 6.157, -9.24], [-4.619, 3.078, -9.249], [-0.005, 3.081, -8.199], [0.002, 6.148, -8.191], [-3.078, 3.052, -8.162], [0.002, 0.019, -8.156], [-3.075, 6.157, -8.132], [-0.002, 4.613, -7.095], [-0.004, 1.552, -7.082], [0.003, 7.679, -7.08], [-3.076, 7.707, -7.068], [-3.077, 4.602, -7.073], [1.535, 4.62, -5.991], [-1.539, 1.538, -5.988], [-1.536, 4.612, -5.99], [-4.62, 4.619, -5.987], [-1.536, 7.694, -5.984], [-4.618, 3.078, -4.9], [1.539, 3.08, -4.901], [1.537, 6.157, -4.9], [-1.538, 3.076, -4.899], [-1.539, 6.153, -4.9], [0.0, 6.157, -3.81], [-3.079, 3.079, -3.81], [-3.079, 6.157, -3.81], [0.0, 0.0, -3.81], [0.0, 3.079, -3.81], [-3.079, 1.539, -2.721], [-3.079, 4.618, -2.721], [-3.079, 7.696, -2.721], [0.0, 1.539, -2.721], [0.0, 4.618, -2.721], [1.539, 4.618, -1.633], [-1.539, 1.539, -1.633], [-1.539, 4.618, -1.633], [-1.539, 7.696, -1.633], [-4.618, 4.618, -1.633], [1.539, 6.157, -0.544], [-1.539, 3.079, -0.544], [-1.539, 6.157, -0.544], [-4.618, 3.079, -0.544], [1.539, 3.079, -0.544], [-3.079, 6.157, 0.544], [0.0, 0.0, 0.544], [0.0, 3.079, 0.544], [0.0, 6.157, 0.544], [-3.079, 3.079, 0.544], [-3.079, 7.696, 1.633], [0.0, 1.539, 1.633], [0.0, 4.618, 1.633], [-3.079, 1.539, 1.633], [-3.079, 4.618, 1.633], [-1.539, 4.618, 2.721], [-1.539, 7.696, 2.721], [-4.618, 4.618, 2.721], [1.539, 4.618, 2.721], [-1.539, 1.539, 2.721], [-1.539, 6.157, 3.81], [-4.618, 3.079, 3.81], [1.539, 3.079, 3.81], [1.539, 6.157, 3.81], [-1.539, 3.079, 3.81], [-0.004, 3.076, 4.896], [-0.001, 6.158, 4.902], [-3.078, 3.08, 4.897], [-3.073, 6.164, 4.902], [-0.003, -0.001, 4.906], [-3.069, 4.62, 5.98], [0.007, 4.612, 5.982], [-3.084, 1.545, 5.994], [-0.027, 1.54, 5.994], [-3.062, 7.699, 6.012], [-4.625, 4.625, 7.038], [1.544, 4.618, 7.078], [-1.522, 4.61, 7.076], [-1.514, 7.7, 7.12], [-1.578, 1.553, 7.11], [1.531, 3.07, 8.116], [-4.605, 3.114, 8.159], [-1.49, 6.132, 8.186], [1.524, 6.16, 8.188], [-1.556, 3.092, 8.217], [-3.086, 5.943, 9.178], [-6.136, 3.245, 9.202], [0.031, 3.028, 9.265], [0.02, 5.921, 9.33], [-3.118, 3.43, 9.31], [-3.118, 7.702, 10.915], [0.525, 4.28, 11.476], [-3.811, 5.389, 11.571], [-0.985, 1.319, 11.727], [-0.984, 6.457, 11.634], [-4.021, 2.836, 11.645], [-1.874, 4.37, 12.95], [0.144, 3.247, 13.978], [-4.476, 4.296, 13.868], [0.051, 5.819, 13.996], [-2.926, 7.331, 13.996], [-2.975, 2.225, 13.999], [-0.859, 1.089, 15.074], [-4.917, 3.102, 16.194], [-0.313, 7.192, 16.261], [1.26, 2.56, 16.212], [-1.878, 4.109, 16.313], [1.163, 5.099, 16.2], [-2.9, 7.074, 17.374], [-0.765, 6.006, 18.534], [0.762, 3.93, 18.513], [-3.92, 2.396, 18.455], [-0.786, 0.85, 18.433], [-3.938, 4.915, 18.56], [-1.804, 3.833, 19.62]]}}], "notes_on_the_results": {"notes": ["the search could add or remove atoms at the chemical potentials given, as if from a reservoir, and the interface energy includes what that gained; had the two crystals been their only source, with pure elements left over, the same cells would give 2.21 J/m², or less if those elements reacted in turn"]}, "run_times": ["structure search with the learned potential PET-MAD, 2 runs (131 to 205 atoms): 551 to 1,885 s each on 16 vCPUs (AMD EPYC).", "r²SCAN relaxation in our DFT code, 2 runs (131 to 205 atoms): 112 to 267 s each on 16 vCPUs (AMD EPYC).", "r²SCAN single point in our DFT code (205 atoms): 1,238 s on 16 vCPUs (AMD EPYC).", "r²SCAN single point in our DFT code (131 atoms): 296 s on 16 vCPUs (Intel Xeon)."]}